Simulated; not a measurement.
{"material": "amorphous Si₀.₈Ti₀.₂O₂ on monolayer MoTe₂", "family": "amorphous insulators on monolayer channels", "design": {"channel": "MoTe2", "host": "Si", "guest": "Ti", "share": 0.2, "nitrogen": 0}, "what": "one cell of amorphous Si₀.₈Ti₀.₂O₂", "formula": "Ti8O80Si32", "method": "Quenched from the melt with the learned potential PET-MAD, which also gave the vibrations, and relaxed with its cell in r²SCAN (our DFT code). The gap with vibrations is from one snapshot, so its difference from the gap at rest is noisy. A gap is at Γ. It passes over one filled level for every 20 anions, and up to as many empty ones that are spread over fewer than ten atoms. The optical permittivity is from r²SCAN in VASP.", "check_against_measurements": {"summary": "This method failed its check, against 20 barriers for holes by photoemission on MoS₂ and WS₂ of one or more layers. A change of insulator was 1.31 eV off (root mean square), where 0.5 was allowed and predicting no change gives 1.28. The values were 1.0 eV off, and the worst, one each of TiO₂ and ZnO, 2.5 eV. Three changes of channel on silica were 0.95 eV off, against 0.57. Six conduction edges by internal photoemission were from 0.4 eV too low to 1.4 eV too high. These figures are from before hydrogen was tethered to the anions in the melt. The channel's gap, which the barrier for electrons subtracts, is unchecked, as are the density, the permittivity and the bonds.", "properties": {}}, "caveats": ["By our own rule, a cell is partly crystallised if its cations' strongest Bragg peak is over half a perfect crystal's. Glassy ones have 0.15 to 0.4 of it, and some lie between.", "The hybrid's gaps of these glasses can miss those of real films by about 2 eV either way. Silica's is 9.9 eV against a measured 8.9 (Afanas'ev and Stesmans, 2000)."], "quench_ps": 13.8, "partly_crystallised": false, "density_g_cm3": 2.312, "optical_permittivity_zz": 2.418, "gap_ev": {"r2scan": 3.974, "hse06": 5.274, "dielectric_dependent_pbe0": 7.744, "dielectric_dependent_pbe0_with_vibrations": 7.873}, "cations": {"Si": {"anions_around": 4.0, "median_bond_angstrom": 1.623}, "Ti": {"anions_around": 5.125, "median_bond_angstrom": 1.863}}, "largest_force_left_ev_angstrom": 0.069, "structure_from_learned_potential": {"lattice_angstrom": [[12.253, 0.0, 0.0], [0.0, 12.253, 0.0], [0.0, 0.0, 12.253]], "sites_fractional": [["O", 0.0189, 0.7411, 0.6037], ["O", 0.3279, 0.8188, 0.0288], ["O", 0.8197, 0.5465, 0.2465], ["O", 0.6712, 0.411, 0.34], ["O", 0.4465, 0.5213, 0.7195], ["Si", 0.8471, 0.8075, 0.3437], ["Si", 0.1566, 0.5193, 0.5456], ["O", 0.9034, 0.6506, 0.0651], ["O", 0.3181, 0.7485, 0.4214], ["O", 0.0116, 0.4319, 0.8328], ["O", 0.9444, 0.7421, 0.4034], ["O", 0.7394, 0.0902, 0.4234], ["Si", 0.6381, 0.7174, 0.4656], ["O", 0.3445, 0.6915, 0.8483], ["Si", 0.0377, 0.4261, 0.9634], ["O", 0.8719, 0.5947, 0.5523], ["Si", 0.5851, 0.4709, 0.424], ["O", 0.8751, 0.0549, 0.8347], ["O", 0.457, 0.7043, 0.6289], ["Si", 0.296, 0.0663, 0.1238], ["Si", 0.4026, 0.3984, 0.278], ["O", 0.0735, 0.3193, 0.3256], ["Si", 0.3799, 0.916, 0.9523], ["Si", 0.1937, 0.339, 0.3749], ["Si", 0.3381, 0.2354, 0.7069], ["O", 0.6611, 0.8878, 0.7754], ["O", 0.211, 0.9642, 0.1399], ["O", 0.0779, 0.5887, 0.4623], ["Si", 0.6168, 0.63, 0.9972], ["O", 0.0128, 0.1085, 0.6743], ["O", 0.2021, 0.5527, 0.8117], ["O", 0.2143, 0.75, 0.2159], ["O", 0.2016, 0.0098, 0.6787], ["Ti", 0.7459, 0.8431, 0.6698], ["O", 0.575, 0.4313, 0.551], ["Si", 0.406, 0.5716, 0.1261], ["O", 0.498, 0.6253, 0.0496], ["O", 0.7364, 0.7779, 0.4051], ["O", 0.3808, 0.0239, 0.03], ["O", 0.7996, 0.0932, 0.2168], ["Si", 0.3663, 0.173, 0.3423], ["Si", 0.4617, 0.0744, 0.5641], ["Si", 0.0776, 0.5297, 0.7729], ["Si", 0.8382, 0.0648, 0.3405], ["O", 0.832, 0.7641, 0.2205], ["Ti", 0.2161, 0.226, 0.9356], ["O", 0.5976, 0.3797, 0.7562], ["O", 0.5905, 0.1057, 0.5788], ["O", 0.9291, 0.393, 0.0293], ["O", 0.307, 0.9284, 0.8436], ["Si", 0.8784, 0.1325, 0.1169], ["O", 0.2858, 0.8065, 0.6558], ["Si", 0.9784, 0.6641, 0.503], ["Si", 0.329, 0.7396, 0.2926], ["Ti", 0.2405, 0.6418, 0.9374], ["O", 0.8323, 0.722, 0.7238], ["O", 0.0109, 0.6443, 0.8078], ["O", 0.8129, 0.2098, 0.0318], ["O", 0.402, 0.1266, 0.6695], ["O", 0.6342, 0.5306, 0.9133], ["Si", 0.2741, 0.8486, 0.1484], ["Si", 0.8982, 0.0515, 0.7048], ["O", 0.8731, 0.9371, 0.3478], ["Ti", 0.9885, 0.7892, 0.7387], ["O", 0.2619, 0.5805, 0.5917], ["O", 0.7393, 0.3881, 0.1261], ["O", 0.3785, 0.8514, 0.2347], ["O", 0.6379, 0.7357, 0.9225], ["O", 0.6878, 0.7018, 0.5963], ["O", 0.9772, 0.2034, 0.1697], ["Ti", 0.8661, 0.9524, 0.9416], ["O", 0.072, 0.4992, 0.6467], ["O", 0.8651, 0.34, 0.2956], ["O", 0.2707, 0.4096, 0.2929], ["Si", 0.6286, 0.8641, 0.9033], ["Si", 0.8072, 0.3418, 0.0203], ["O", 0.6281, 0.5948, 0.424], ["O", 0.4366, 0.447, 0.1601], ["Si", 0.7085, 0.0612, 0.5476], ["O", 0.932, 0.8232, 0.9015], ["O", 0.2401, 0.1721, 0.071], ["O", 0.7525, 0.5208, 0.7282], ["O", 0.1843, 0.4041, 0.4885], ["O", 0.464, 0.4622, 0.3754], ["Si", 0.9657, 0.2547, 0.2922], ["Si", 0.7713, 0.422, 0.2525], ["O", 0.7225, 0.9273, 0.9718], ["Ti", 0.4026, 0.8051, 0.5365], ["Si", 0.2351, 0.8956, 0.7369], ["Si", 0.7873, 0.6203, 0.6506], ["Si", 0.6862, 0.4501, 0.8237], ["O", 0.8023, 0.1045, 0.6317], ["O", 0.3476, 0.0896, 0.2423], ["O", 0.1345, 0.7452, 0.9825], ["O", 0.7606, 0.3697, 0.8991], ["Si", 0.8135, 0.6477, 0.1601], ["O", 0.2095, 0.2215, 0.6678], ["O", 0.8915, 0.9159, 0.6842], ["Si", 0.5059, 0.4175, 0.6657], ["O", 0.5326, 0.7891, 0.4552], ["O", 0.407, 0.3311, 0.6482], ["O", 0.6969, 0.6357, 0.1013], ["O", 0.2511, 0.2207, 0.3889], ["O", 0.1364, 0.3412, 0.9772], ["Si", 0.1387, 0.1194, 0.7163], ["O", 0.3296, 0.2504, 0.8397], ["O", 0.3929, 0.6345, 0.2425], ["O", 0.4354, 0.9471, 0.5667], ["O", 0.1356, 0.1357, 0.8493], ["Ti", 0.3511, 0.6348, 0.7041], ["O", 0.4368, 0.2717, 0.2891], ["O", 0.2972, 0.5709, 0.0523], ["Ti", 0.0054, 0.6855, 0.9651], ["O", 0.4274, 0.1213, 0.4453], ["O", 0.1142, 0.8497, 0.7748], ["O", 0.9379, 0.149, 0.3696], ["O", 0.7079, 0.9286, 0.5591], ["O", 0.9226, 0.0235, 0.0567], ["O", 0.506, 0.9013, 0.9209], ["O", 0.0776, 0.549, 0.9917]]}, "structure_after_r2scan": {"lattice_angstrom": [[12.221, -0.194, 0.158], [-0.194, 12.52, -0.039], [0.158, -0.039, 12.027]], "sites_fractional": [["O", 0.0258, 0.7408, 0.6015], ["O", 0.3247, 0.8256, 0.0325], ["O", 0.8253, 0.5384, 0.2488], ["O", 0.6728, 0.4086, 0.348], ["O", 0.4389, 0.5221, 0.7221], ["Si", 0.8533, 0.8053, 0.3385], ["Si", 0.1551, 0.5256, 0.5381], ["O", 0.8909, 0.6342, 0.0534], ["O", 0.3153, 0.7517, 0.4284], ["O", 0.0093, 0.4347, 0.8297], ["O", 0.9516, 0.7491, 0.4008], ["O", 0.7376, 0.0737, 0.4159], ["Si", 0.6398, 0.7147, 0.4644], ["O", 0.338, 0.6904, 0.8529], ["Si", 0.0377, 0.4277, 0.9612], ["O", 0.8732, 0.5998, 0.5456], ["Si", 0.5857, 0.4732, 0.4262], ["O", 0.8761, 0.0467, 0.8291], ["O", 0.4547, 0.7097, 0.6374], ["Si", 0.2917, 0.0685, 0.1243], ["Si", 0.4056, 0.4003, 0.2768], ["O", 0.0763, 0.3102, 0.3261], ["Si", 0.3816, 0.919, 0.9544], ["Si", 0.1946, 0.3381, 0.3756], ["Si", 0.3395, 0.2328, 0.7058], ["O", 0.6684, 0.882, 0.7841], ["O", 0.2103, 0.9644, 0.1493], ["O", 0.0816, 0.5941, 0.4525], ["Si", 0.6173, 0.6339, 0.0074], ["O", 0.0177, 0.0979, 0.664], ["O", 0.1992, 0.5546, 0.8057], ["O", 0.2118, 0.7542, 0.2231], ["O", 0.2073, 0.0092, 0.6804], ["Ti", 0.7457, 0.8377, 0.6698], ["O", 0.5761, 0.4406, 0.5568], ["Si", 0.4025, 0.576, 0.1301], ["O", 0.4931, 0.6345, 0.0507], ["O", 0.7422, 0.7762, 0.4055], ["O", 0.3786, 0.0284, 0.0288], ["O", 0.7993, 0.0896, 0.2071], ["Si", 0.3689, 0.1799, 0.3427], ["Si", 0.4638, 0.0755, 0.5605], ["Si", 0.0739, 0.5336, 0.7687], ["Si", 0.8385, 0.057, 0.3299], ["O", 0.8406, 0.7523, 0.2167], ["Ti", 0.2073, 0.2249, 0.9356], ["O", 0.5902, 0.3886, 0.7651], ["O", 0.5941, 0.1005, 0.5775], ["O", 0.9282, 0.3935, 0.03], ["O", 0.3138, 0.9277, 0.8422], ["Si", 0.8789, 0.1367, 0.1071], ["O", 0.2828, 0.8087, 0.6559], ["Si", 0.9836, 0.668, 0.4969], ["Si", 0.3264, 0.743, 0.2969], ["Ti", 0.2329, 0.6357, 0.9429], ["O", 0.8325, 0.7209, 0.7226], ["O", 0.0091, 0.6455, 0.8059], ["O", 0.8132, 0.2111, 0.0229], ["O", 0.4058, 0.1287, 0.6688], ["O", 0.6371, 0.541, 0.9168], ["Si", 0.2733, 0.853, 0.1557], ["Si", 0.9008, 0.0423, 0.6969], ["O", 0.8762, 0.9335, 0.3326], ["Ti", 0.9887, 0.7893, 0.737], ["O", 0.2619, 0.5844, 0.5856], ["O", 0.7394, 0.379, 0.1325], ["O", 0.3788, 0.8539, 0.2397], ["O", 0.6481, 0.7433, 0.9436], ["O", 0.6868, 0.6963, 0.5967], ["O", 0.9746, 0.2105, 0.1625], ["Ti", 0.8704, 0.9508, 0.9416], ["O", 0.0652, 0.5081, 0.6397], ["O", 0.8669, 0.337, 0.3022], ["O", 0.273, 0.4062, 0.2889], ["Si", 0.6332, 0.8663, 0.9159], ["Si", 0.8059, 0.341, 0.0201], ["O", 0.6291, 0.5956, 0.4171], ["O", 0.4416, 0.4569, 0.1607], ["Si", 0.7087, 0.0507, 0.5444], ["O", 0.9304, 0.8199, 0.9045], ["O", 0.231, 0.1673, 0.0707], ["O", 0.7536, 0.5218, 0.7271], ["O", 0.1797, 0.4097, 0.4859], ["O", 0.4641, 0.4609, 0.3793], ["Si", 0.9646, 0.2524, 0.2909], ["Si", 0.775, 0.4158, 0.2583], ["O", 0.726, 0.9353, 0.9813], ["Ti", 0.4036, 0.8071, 0.5401], ["Si", 0.2358, 0.8971, 0.7385], ["Si", 0.7875, 0.6204, 0.6478], ["Si", 0.6845, 0.4563, 0.8285], ["O", 0.8069, 0.0938, 0.6241], ["O", 0.3447, 0.0975, 0.2422], ["O", 0.1319, 0.7413, 0.9864], ["O", 0.7555, 0.3767, 0.9027], ["Si", 0.8118, 0.6362, 0.1622], ["O", 0.2128, 0.2157, 0.663], ["O", 0.8934, 0.9093, 0.6767], ["Si", 0.5025, 0.4221, 0.6716], ["O", 0.5353, 0.7838, 0.4569], ["O", 0.4081, 0.3312, 0.6498], ["O", 0.6885, 0.6253, 0.1179], ["O", 0.2565, 0.2276, 0.3966], ["O", 0.1343, 0.344, 0.9725], ["Si", 0.1403, 0.1142, 0.7127], ["O", 0.3257, 0.2466, 0.8412], ["O", 0.3866, 0.6381, 0.2483], ["O", 0.4342, 0.9504, 0.559], ["O", 0.1282, 0.1342, 0.8476], ["Ti", 0.3467, 0.6328, 0.7063], ["O", 0.4399, 0.277, 0.2837], ["O", 0.2927, 0.57, 0.0588], ["Ti", 0.0004, 0.6858, 0.9634], ["O", 0.4324, 0.1279, 0.4429], ["O", 0.1122, 0.8543, 0.7796], ["O", 0.9356, 0.1438, 0.3625], ["O", 0.7039, 0.9216, 0.5618], ["O", 0.9315, 0.033, 0.0471], ["O", 0.5097, 0.9009, 0.9303], ["O", 0.0777, 0.5501, 0.9893]]}, "run_times": ["r²SCAN and HSE06 on the channel in our DFT code, 2 runs (3 to 12 atoms): 17 to 235 s each on 16 vCPUs (AMD EPYC, Intel Xeon).", "melt, quench and vibrations of the glass with PET-MAD, 6 runs (120 atoms): 1,881 to 2,859 s each on 4 vCPUs (AMD EPYC).", "r²SCAN relaxation of the glass in our DFT code, 6 runs (120 atoms): 203 to 392 s each on 16 vCPUs (AMD EPYC).", "levels of the glass in our DFT code, once with HSE06 and twice with dielectric-dependent PBE0, 6 runs (120 atoms): 291 to 526 s each on 16 vCPUs (AMD EPYC, Intel Xeon).", "melt and quench of the film with PET-MAD, 16 runs (162 atoms): 2,437 to 8,293 s each on 4 vCPUs (AMD EPYC).", "relaxation of the sheet on the film with PET-MAD and D3, 16 runs (198 atoms): 532 to 1,060 s each on 4 vCPUs (AMD EPYC).", "r²SCAN+rVV10 relaxation of the stack in our DFT code, 16 runs (198 atoms): 106 to 205 s each on 16 vCPUs (AMD EPYC, Intel Xeon)."]}